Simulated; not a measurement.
{"formula": "Ba4Mn3O7(BO3)", "space_group": "Amm2", "property": "Bader charges", "method": {"name": "r²SCAN+U (U = 1.7 eV on Mn), with Bader's analysis of the density", "program": "our DFT code", "known_error": "In our tests on over 100 crystals, our DFT code's and VASP's mean charges of an element differed by 0.01 e in the median, and by about 0.3 e at most, in perchlorates, where our DFT code's match a calculation with all the electrons."}, "notes": ["Sites are numbered by element in the order of the structure's list, and are given only where an element's atoms differ by 0.05 e or more.", "A Bader charge is not an oxidation state: in a salt it's usually smaller, and in an alloy it also counts how the atoms share the space.", "Our own script averages the atoms' charges, and gives any maximum of the density on a bond between two like atoms of a non-metal or metalloid to those atoms.", "The remaining notes are on the crystal's structure and ground state.", "In our tests on oxides, the gap in r²SCAN with a U missed measured ones by 0.5 eV on average, and was about as often too wide as too narrow.", "r²SCAN+U can choose the wrong magnetic order, or give one to a crystal that really has none."], "values": {"mean_charges_e": {"Ba": 1.57, "Mn": 1.77, "B": 2.38, "O": -1.4}, "charges_of_unlike_sites_e": {"O1": -1.31, "O2": -1.59, "O3": -1.29, "O4": -1.61, "O5": -1.34, "O6": -1.29}, "mean_basin_volumes_Å3": {"Ba": 22.0, "Mn": 9.0, "B": 1.8, "O": 13.6}}, "structure": {"cell": {"a": 3.853, "b": 16.743, "c": 7.832}, "sites": [["Ba", "4d", 0, 0.1256, -0.001], ["Ba", "4d", 0, 0.1287, 0.5], ["Mn", "2b", 0.5, 0, 0.7552], ["Mn", "4e", 0.5, 0.2412, 0.7494], ["B", "2b", 0.5, 0, 0.2031], ["O", "2a", 0, 0, 0.7255], ["O", "2b", 0.5, 0, 0.025], ["O", "4d", 0, 0.2474, 0.249], ["O", "4e", 0.5, 0.0729, 0.2837], ["O", "4e", 0.5, 0.1158, 0.7454], ["O", "4e", 0.5, 0.2476, 0.9998]], "relaxed_in": "r²SCAN+U (U = 1.7 eV on Mn)", "starting_structure": "a guess, made by putting other elements into another crystal's structure, and relaxing or resizing it with learned potentials"}, "ground_state": {"method": "r²SCAN+U", "program": "our DFT code", "energy_above_hull_meV_per_atom": 9, "magnetic_order": "antiferromagnetic"}, "run_times": {"this_property": ["Our DFT code, r²SCAN+U single point with Bader charges (36 atoms, 200 k-points, spin-polarised): 3.0 min on 16 vCPUs (AMD EPYC)."]}}